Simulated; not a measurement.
{"formula": "Li4P4O8N4H4·4H2O", "space_group": "P-1", "property": "a calculation that gave no result", "of": {"calculation": "Bader's analysis"}, "method": {"name": "Bader's analysis, for the crystal as relaxed in r²SCAN", "program": "dft"}, "notes": ["The remaining notes are on the crystal's structure and ground state.", "The gap in r²SCAN is typically 20 to 30% too narrow, by our tests."], "structure": {"cell": {"a": 4.86, "b": 8.482, "c": 8.788, "alpha": 101.76, "beta": 102.57, "gamma": 94.29}, "sites": [["Li", "2i", 0.1332, 0.1385, 0.501], ["Li", "2i", 0.1904, 0.4307, 0.0739], ["P", "2i", 0.3957, 0.7732, 0.0052], ["P", "2i", 0.4771, 0.9254, 0.7275], ["O", "2i", 0.1357, 0.334, 0.6641], ["O", "2i", 0.2108, 0.6174, 0.9874], ["O", "2i", 0.2469, 0.9707, 0.6056], ["O", "2i", 0.2886, 0.2317, 0.9572], ["O", "2i", 0.3334, 0.4894, 0.3058], ["O", "2i", 0.3161, 0.1795, 0.3363], ["N", "2i", 0.2979, 0.8329, 0.8335], ["N", "2i", 0.3188, 0.9112, 0.1499], ["H", "2i", 0.0268, 0.6047, 0.3354], ["H", "2i", 0.0832, 0.8253, 0.7908], ["H", "2i", 0.1076, 0.9045, 0.1467], ["H", "2i", 0.1773, 0.3035, 0.7676], ["H", "2i", 0.351, 0.384, 0.3354], ["H", "2i", 0.4744, 0.4531, 0.6682]], "relaxed_in": "r²SCAN", "starting_structure": "a calculated one from the Materials Project"}, "ground_state": {"method": "r²SCAN", "program": "dft", "energy_above_hull_meV_per_atom": 64, "magnetic_order": "none"}, "notes_on_the_results": {"notes": ["The DFT code has no result, since this run didn't finish."]}, "run_times": {"this_calculation": ["r²SCAN single point with Bader charges, stopped by an error, 3 runs (36 atoms, 128 k-points): 71 s to 2.1 min each on 16 vCPUs (AMD EPYC), summing to 4.6 min."]}}